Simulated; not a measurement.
{"formula": "TiV2Fe3", "space_group": "P4/mmm", "property": "Bader charges", "method": {"name": "r²SCAN, with Bader's analysis of the density", "program": "our DFT code", "known_error": "In our tests on over 100 crystals, our DFT code's and VASP's mean charges of an element differed by 0.01 e in the median, and by about 0.3 e at most, in perchlorates, where our DFT code's match a calculation with all the electrons."}, "notes": ["Sites are numbered by element in the order of the structure's list, and are given only where an element's atoms differ by 0.05 e or more.", "A Bader charge is not an oxidation state: in a salt it's usually smaller, and in an alloy it also counts how the atoms share the space.", "Our own script averages the atoms' charges, and gives any maximum of the density on a bond between two like atoms of a non-metal or metalloid to those atoms.", "Electrons between the atoms, as in an electride, count as an atom's unless the density has a maximum there.", "The remaining notes are on the crystal's structure and ground state.", "r²SCAN puts the magnetic metals Cr, Fe and Co too low in energy beside many of their compounds, so one that has been made can seem unstable, most of all where that element is among its competing phases.", "r²SCAN can give a metal moments that are too large, or that the real one lacks, and can choose the wrong order."], "values": {"mean_charges_e": {"Ti": 1.21, "V": 0.8, "Fe": -0.94}, "charges_of_unlike_sites_e": {"Fe1": -0.79, "Fe2": -1.01}, "mean_basin_volumes_Å3": {"Ti": 10.2, "V": 10.8, "Fe": 15.4}}, "structure": {"cell": {"a": 2.956, "c": 8.93}, "sites": [["Ti", "1a", 0, 0, 0], ["V", "2g", 0, 0, 0.3347], ["Fe", "1d", 0.5, 0.5, 0.5], ["Fe", "2h", 0.5, 0.5, 0.1765]], "relaxed_in": "r²SCAN", "starting_structure": "a calculated one from the Alexandria database"}, "ground_state": {"method": "r²SCAN", "program": "our DFT code", "energy_above_hull_meV_per_atom": 38, "magnetic_order": "ferrimagnetic"}, "run_times": {"this_property": ["Our DFT code, r²SCAN single point with Bader charges (6 atoms, 1,152 k-points, spin-polarised): 68 s on 4 vCPUs (AMD EPYC)."]}}